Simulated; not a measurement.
{"material": "amorphous SiO₂ on InGaSb₂", "family": "amorphous insulators on silicon, germanium and other cubic channels", "design": {"channel": "InGaSb2", "host": "Si", "guest": null, "share": 0.2, "nitrogen": 0}, "what": "one periodic stack of amorphous SiO₂ and InGaSb₂(001), with two interfaces", "formula": "Ga24In24O138Sb40Si63", "method": "A stack is periodic, with two abrupt interfaces on InGaSb₂(001), and has no native oxide, interlayer, hydrogen or fixed charge. Both of the channel's faces end in Ga and In. The insulator has just enough extra anions to take the electrons of the faces' cut bonds. The channel is an unstrained, ordered cell of eight atoms, and not a random alloy. The insulator was melted and quenched between the faces by the learned potential PET-MAD, with every mass set to 25 u, under restraints that keep the channel whole, its back bonds free of anions, the anions apart and the film unpolarised. Then r²SCAN relaxed it for up to about eight steps at one k-point, with the channel's inner planes held, and lined up the two sides by the potentials at their atoms. The insulator's edges are medians over 6 cells of the glass alone, which PET-MAD quenched and r²SCAN relaxed. They are from PBE0 with 1/ε∞ of exact exchange, in one snapshot of PET-MAD's zero-point and 300 K vibrations. The channel's edges are HSE06's at r²SCAN's lattice, with the valence edge raised as spin–orbit coupling raises r²SCAN's. The code is our DFT code, but for the channel's lattice and spin–orbit shift and the glass's ε∞, which are VASP's.", "check_against_measurements": {"summary": "This method failed its check, against internal photoemission from one group on 12 channels and photoemission from seven groups on silicon. Between channels, a change in the insulator's conduction edge over the channel's valence edge was 0.68 eV off (root mean square), where 0.5 was allowed and predicting no change gives 0.70. A change of insulator was 0.69 eV off for electrons, against 0.64, and 0.87 for holes, against 0.92. Without silica, both were about twice as far off as predicting no change. Against internal photoemission, the conduction edges of insulators other than silica lay 0.5 eV too low on silicon, on average, and 0.5 eV too high on germanium. Barriers for holes were 0.7 eV too high on average, and Al₂O₃'s and HfO₂'s on silicon 0.9 to 2.3 eV too high. Nine of the alloy channels weren't compared, SiGe among them. The channel's gap, which the barrier for electrons subtracts, is unchecked, as are the density, the permittivity and the bonds.", "properties": {}}, "caveats": ["The potential feels no long-range field, and it sets where the ions near the interface end up, and so the interface's dipole. Melting eight pairs again in r²SCAN moved their mean barriers by up to 0.7 eV, and the standard errors leave that out.", "A stack has a gap if r²SCAN gives it over 0.3 eV at its one k-point. The others are averaged in, and the mean is unsound if they are the majority.", "By our own rule, a cell is partly crystallised if its cations' strongest Bragg peak is over half a perfect crystal's. Glassy ones have 0.15 to 0.4 of it, and some lie between.", "The hybrid's gaps of these glasses can miss those of real films by about 2 eV either way. Silica's is 9.9 eV against a measured 8.9 (Afanas'ev and Stesmans, 2000)."], "caution": "Some of these results are doubtful; see the notes after them.", "this_stack": {"electron_barrier_ev": 4.587, "hole_barrier_ev": 5.122, "r2scan_gap_at_one_k_point_ev": 1.058}, "mean_of_all_stacks": {"electron_barrier_ev": 4.478, "hole_barrier_ev": 5.232, "percent_with_a_gap": 80.0}, "partly_crystallised": false, "strongest_bragg_peak_of_the_cations": 0.148, "mean_atom_of_the_channel_faces": {"bonds_to_insulator_anions": 2.062, "bonds_to_insulator_cations": 0.062, "bonds_along_the_face": 0.0, "share_with_under_four_bonds": 0.062}, "largest_force_left_ev_angstrom": 0.062, "quench_ps": 13.8, "structure_from_learned_potential": {"lattice_angstrom": [[12.697, 0.0, 0.0], [0.0, 12.697, 0.0], [0.0, 0.0, 34.149]], "sites_fractional": [["Ga", 0.0166, 0.0279, 0.4638], ["In", 0.2346, 0.2224, 0.4664], ["Ga", 0.0017, 0.5159, 0.4652], ["In", 0.2143, 0.7242, 0.4717], ["Ga", 0.517, 0.0205, 0.454], ["In", 0.7679, 0.2173, 0.4674], ["Ga", 0.4997, 0.5146, 0.4486], ["In", 0.7233, 0.6979, 0.4664], ["Sb", 0.1138, 0.3728, 0.4218], ["Sb", 0.3862, 0.1389, 0.4131], ["Sb", 0.1143, 0.8731, 0.4228], ["Sb", 0.3722, 0.6427, 0.4118], ["Sb", 0.624, 0.3619, 0.4201], ["Sb", 0.8925, 0.1199, 0.4114], ["Sb", 0.6182, 0.8611, 0.4204], ["Sb", 0.8843, 0.6286, 0.4161], ["Ga", 0.0045, 0.2597, 0.3707], ["In", 0.2508, 0.9981, 0.3734], ["Ga", 0.0011, 0.7544, 0.3718], ["In", 0.2474, 0.4962, 0.3729], ["Ga", 0.5065, 0.2595, 0.3693], ["In", 0.7458, 0.9906, 0.3721], ["Ga", 0.4994, 0.7528, 0.3693], ["In", 0.7486, 0.4952, 0.3727], ["Sb", 0.1164, 0.125, 0.3253], ["Sb", 0.3836, 0.375, 0.3253], ["Sb", 0.1164, 0.625, 0.3253], ["Sb", 0.3836, 0.875, 0.3253], ["Sb", 0.6164, 0.125, 0.3253], ["Sb", 0.8836, 0.375, 0.3253], ["Sb", 0.6164, 0.625, 0.3253], ["Sb", 0.8836, 0.875, 0.3253], ["Ga", 0.0, 0.0, 0.2789], ["In", 0.25, 0.25, 0.2789], ["Ga", 0.0, 0.5, 0.2789], ["In", 0.25, 0.75, 0.2789], ["Ga", 0.5, 0.0, 0.2789], ["In", 0.75, 0.25, 0.2789], ["Ga", 0.5, 0.5, 0.2789], ["In", 0.75, 0.75, 0.2789], ["Sb", 0.1164, 0.375, 0.2324], ["Sb", 0.3836, 0.125, 0.2324], ["Sb", 0.1164, 0.875, 0.2324], ["Sb", 0.3836, 0.625, 0.2324], ["Sb", 0.6164, 0.375, 0.2324], ["Sb", 0.8836, 0.125, 0.2324], ["Sb", 0.6164, 0.875, 0.2324], ["Sb", 0.8836, 0.625, 0.2324], ["Ga", 0.0, 0.25, 0.1859], ["In", 0.25, 0.0, 0.1859], ["Ga", 0.0, 0.75, 0.1859], ["In", 0.25, 0.5, 0.1859], ["Ga", 0.5, 0.25, 0.1859], ["In", 0.75, 0.0, 0.1859], ["Ga", 0.5, 0.75, 0.1859], ["In", 0.75, 0.5, 0.1859], ["Sb", 0.1164, 0.125, 0.1394], ["Sb", 0.3836, 0.375, 0.1394], ["Sb", 0.1164, 0.625, 0.1394], ["Sb", 0.3836, 0.875, 0.1394], ["Sb", 0.6164, 0.125, 0.1394], ["Sb", 0.8836, 0.375, 0.1394], ["Sb", 0.6164, 0.625, 0.1394], ["Sb", 0.8836, 0.875, 0.1394], ["Ga", 0.0051, 0.9985, 0.0923], ["In", 0.2457, 0.2522, 0.0908], ["Ga", 0.9977, 0.5018, 0.0933], ["In", 0.2684, 0.7324, 0.0962], ["Ga", 0.4849, 0.0186, 0.0956], ["In", 0.7658, 0.2356, 0.0911], ["Ga", 0.5069, 0.4954, 0.0934], ["In", 0.7532, 0.7466, 0.0925], ["Sb", 0.1188, 0.3921, 0.0447], ["Sb", 0.3689, 0.1211, 0.043], ["Sb", 0.1356, 0.867, 0.0577], ["Sb", 0.412, 0.6326, 0.0469], ["Sb", 0.625, 0.3659, 0.049], ["Sb", 0.9078, 0.127, 0.0374], ["Sb", 0.6246, 0.9032, 0.0593], ["Sb", 0.8917, 0.6257, 0.0438], ["Ga", 0.0059, 0.2868, 0.9911], ["In", 0.2769, 0.9411, 0.0004], ["Ga", 0.0469, 0.7363, 0.0082], ["In", 0.2434, 0.5504, 0.0054], ["Ga", 0.4815, 0.2663, 0.0053], ["In", 0.7416, 0.0099, 0.0026], ["Ga", 0.5093, 0.8016, 0.0101], ["In", 0.778, 0.4694, 0.0015], ["O", 0.9889, 0.7394, 0.7276], ["O", 0.5408, 0.6092, 0.6878], ["Si", 0.228, 0.4295, 0.7726], ["O", 0.4963, 0.0157, 0.5492], ["O", 0.4013, 0.3883, 0.9923], ["O", 0.7449, 0.1699, 0.6903], ["O", 0.6381, 0.761, 0.9876], ["O", 0.1253, 0.8324, 0.6191], ["O", 0.0094, 0.2697, 0.8344], ["O", 0.8867, 0.9627, 0.8541], ["O", 0.2851, 0.3138, 0.5806], ["O", 0.3044, 0.7636, 0.5919], ["O", 0.4161, 0.4425, 0.6734], ["Si", 0.5882, 0.3072, 0.7332], ["O", 0.5422, 0.8878, 0.7722], ["O", 0.952, 0.609, 0.7959], ["O", 0.746, 0.9054, 0.7584], ["O", 0.1445, 0.6578, 0.9836], ["Si", 0.3821, 0.0276, 0.5277], ["Si", 0.0886, 0.6938, 0.8979], ["O", 0.6878, 0.8708, 0.8558], ["O", 0.4094, 0.5796, 0.8702], ["O", 0.5302, 0.4039, 0.7544], ["Si", 0.2532, 0.8175, 0.7918], ["Si", 0.2888, 0.1887, 0.5765], ["O", 0.7768, 0.5291, 0.6261], ["O", 0.5405, 0.2052, 0.9624], ["O", 0.0915, 0.6034, 0.4979], ["O", 0.3206, 0.1412, 0.6948], ["O", 0.6139, 0.0909, 0.4882], ["O", 0.1919, 0.3404, 0.8038], ["O", 0.1087, 0.4104, 0.5589], ["Si", 0.3206, 0.6227, 0.9021], ["Si", 0.0492, 0.8484, 0.7393], ["O", 0.3957, 0.4935, 0.4844], ["O", 0.9169, 0.8241, 0.5439], ["O", 0.9213, 0.1427, 0.8824], ["O", 0.2983, 0.7124, 0.7721], ["Si", 0.0623, 0.8961, 0.9449], ["O", 0.0862, 0.5952, 0.6834], ["O", 0.6108, 0.5739, 0.4834], ["O", 0.2132, 0.4479, 0.6611], ["Si", 0.2318, 0.3906, 0.5477], ["Si", 0.0236, 0.5051, 0.7933], ["O", 0.2721, 0.7776, 0.6661], ["Si", 0.583, 0.8046, 0.8695], ["O", 0.6423, 0.7411, 0.737], ["O", 0.4723, 0.8688, 0.8696], ["Si", 0.8106, 0.0764, 0.6696], ["O", 0.4532, 0.0525, 0.8264], ["O", 0.8755, 0.3441, 0.9688], ["Si", 0.3619, 0.743, 0.6344], ["O", 0.1044, 0.2787, 0.953], ["Si", 0.9743, 0.6442, 0.697], ["Si", 0.8731, 0.3624, 0.5188], ["Si", 0.7656, 0.2956, 0.6861], ["Si", 0.8059, 0.6506, 0.6382], ["O", 0.9173, 0.9958, 0.5003], ["O", 0.3919, 0.6202, 0.6356], ["Si", 0.8161, 0.8572, 0.8576], ["O", 0.961, 0.9315, 0.756], ["O", 0.0079, 0.2721, 0.6073], ["Si", 0.1069, 0.3491, 0.8398], ["Si", 0.1948, 0.2691, 0.9204], ["O", 0.1299, 0.5135, 0.7669], ["O", 0.0572, 0.4674, 0.8369], ["O", 0.2181, 0.1457, 0.9123], ["Si", 0.2161, 0.061, 0.8767], ["O", 0.2405, 0.9827, 0.6529], ["O", 0.6486, 0.1192, 0.8197], ["O", 0.675, 0.3625, 0.5916], ["O", 0.4494, 0.0118, 0.6576], ["Si", 0.1618, 0.0418, 0.5374], ["O", 0.6778, 0.5482, 0.5601], ["Si", 0.1839, 0.8695, 0.6602], ["O", 0.0248, 0.4701, 0.625], ["O", 0.4062, 0.8616, 0.9829], ["O", 0.6979, 0.0343, 0.5562], ["O", 0.1596, 0.3305, 0.8812], ["O", 0.1387, 0.0853, 0.4917], ["Si", 0.7841, 0.0605, 0.589], ["O", 0.1128, 0.811, 0.9134], ["O", 0.8096, 0.2408, 0.8232], ["O", 0.0403, 0.7059, 0.8538], ["O", 0.0952, 0.0293, 0.8646], ["O", 0.3345, 0.1388, 0.6162], ["Si", 0.6759, 0.4872, 0.6023], ["O", 0.9427, 0.6338, 0.55], ["O", 0.6514, 0.348, 0.694], ["Si", 0.6236, 0.1454, 0.9348], ["O", 0.2681, 0.3801, 0.7309], ["O", 0.7986, 0.7203, 0.5984], ["O", 0.6047, 0.9104, 0.6965], ["O", 0.9204, 0.6768, 0.6558], ["O", 0.1587, 0.9638, 0.9614], ["O", 0.817, 0.0916, 0.7705], ["Si", 0.6049, 0.4835, 0.9261], ["O", 0.6725, 0.2497, 0.7624], ["O", 0.4762, 0.6111, 0.7606], ["Si", 0.7999, 0.3243, 0.9298], ["Si", 0.7376, 0.1747, 0.7926], ["O", 0.6098, 0.755, 0.9123], ["Si", 0.8957, 0.2285, 0.6217], ["Si", 0.3681, 0.5686, 0.5216], ["O", 0.4121, 0.8682, 0.7131], ["O", 0.588, 0.2084, 0.5504], ["O", 0.9137, 0.2589, 0.4963], ["O", 0.9565, 0.4146, 0.7715], ["Si", 0.0902, 0.4767, 0.6657], ["Si", 0.3454, 0.8487, 0.876], ["Si", 0.3502, 0.604, 0.7592], ["Si", 0.8675, 0.6777, 0.9099], ["Si", 0.0141, 0.3899, 0.5887], ["O", 0.7164, 0.4241, 0.9377], ["O", 0.9881, 0.834, 0.9758], ["O", 0.1342, 0.8342, 0.775], ["O", 0.3208, 0.5061, 0.7885], ["O", 0.2741, 0.8076, 0.8387], ["Si", 0.6487, 0.6404, 0.7097], ["O", 0.3439, 0.7484, 0.907], ["O", 0.6655, 0.0353, 0.9523], ["O", 0.8428, 0.3406, 0.7192], ["Si", 0.3997, 0.1575, 0.7319], ["O", 0.5627, 0.7033, 0.8414], ["Si", 0.5316, 0.5838, 0.8526], ["O", 0.3557, 0.1534, 0.5366], ["O", 0.9058, 0.3951, 0.5631], ["O", 0.2906, 0.9603, 0.8878], ["O", 0.1283, 0.771, 0.5393], ["O", 0.4569, 0.0484, 0.7421], ["O", 0.5744, 0.1252, 0.8913], ["Si", 0.9734, 0.0266, 0.8805], ["O", 0.4615, 0.2338, 0.8376], ["Si", 0.8443, 0.9812, 0.7482], ["Si", 0.5835, 0.535, 0.5287], ["Si", 0.6359, 0.865, 0.7407], ["O", 0.7545, 0.7166, 0.523], ["O", 0.4796, 0.5936, 0.5441], ["O", 0.7436, 0.0309, 0.6327], ["O", 0.7441, 0.3251, 0.5199], ["O", 0.034, 0.3973, 0.6971], ["O", 0.2343, 0.3369, 0.5059], ["O", 0.5612, 0.4068, 0.5279], ["O", 0.325, 0.918, 0.7792], ["O", 0.6153, 0.5386, 0.8845], ["O", 0.3094, 0.5741, 0.7155], ["O", 0.5023, 0.4097, 0.9259], ["O", 0.3188, 0.6809, 0.5114], ["O", 0.8481, 0.8015, 0.8993], ["O", 0.1721, 0.1414, 0.5666], ["O", 0.0689, 0.9663, 0.5501], ["O", 0.4683, 0.8123, 0.6425], ["Si", 0.5627, 0.5196, 0.769], ["Si", 0.4317, 0.9296, 0.7545], ["Si", 0.4876, 0.9009, 0.6764], ["O", 0.9168, 0.1304, 0.6513], ["Si", 0.0673, 0.6521, 0.5423], ["O", 0.8561, 0.6163, 0.8678], ["O", 0.5634, 0.5111, 0.816], ["Si", 0.5969, 0.0869, 0.536], ["O", 0.7284, 0.6726, 0.6748], ["Si", 0.4792, 0.5434, 0.655], ["Si", 0.3865, 0.4144, 0.9464], ["O", 0.9869, 0.6493, 0.9239], ["O", 0.1089, 0.8823, 0.6985], ["O", 0.8428, 0.9902, 0.7009], ["O", 0.3382, 0.5376, 0.9403], ["O", 0.9792, 0.9769, 0.9236], ["O", 0.3446, 0.1891, 0.7732], ["O", 0.2911, 0.5019, 0.55], ["O", 0.4933, 0.234, 0.7186], ["Si", 0.5431, 0.1321, 0.8457], ["Si", 0.9452, 0.9458, 0.5425], ["O", 0.1301, 0.6348, 0.5843], ["O", 0.2624, 0.1268, 0.8394], ["O", 0.6678, 0.5494, 0.7433], ["O", 0.8192, 0.184, 0.5868], ["O", 0.8881, 0.4657, 0.4919], ["O", 0.7301, 0.22, 0.9302], ["O", 0.8872, 0.9942, 0.5799], ["O", 0.3999, 0.9894, 0.4836], ["O", 0.5966, 0.578, 0.9582], ["Si", 0.8996, 0.2464, 0.8563], ["Si", 0.9341, 0.425, 0.7251], ["Si", 0.6555, 0.6923, 0.9494], ["Si", 0.9269, 0.6773, 0.8342], ["Si", 0.6398, 0.3235, 0.5487], ["Si", 0.3347, 0.0686, 0.6557], ["O", 0.2713, 0.9724, 0.541], ["O", 0.8258, 0.3164, 0.6449], ["O", 0.7783, 0.6506, 0.9426], ["O", 0.5643, 0.5069, 0.6231], ["O", 0.3058, 0.3286, 0.9297], ["Si", 0.1777, 0.757, 0.5852], ["O", 0.9044, 0.548, 0.7156], ["Si", 0.8471, 0.7215, 0.5541], ["O", 0.8641, 0.3348, 0.8892], ["Si", 0.3721, 0.1531, 0.8178], ["Si", 0.3027, 0.4584, 0.6947], ["O", 0.8582, 0.7802, 0.8226], ["O", 0.1933, 0.6178, 0.8948]]}, "structure_after_r2scan": {"lattice_angstrom": [[12.697, 0.0, 0.0], [0.0, 12.697, 0.0], [0.0, 0.0, 34.149]], "sites_fractional": [["Ga", 0.0182, 0.0177, 0.463], ["In", 0.2265, 0.2201, 0.4647], ["Ga", 0.9956, 0.5073, 0.4631], ["In", 0.2071, 0.7188, 0.4723], ["Ga", 0.5145, 0.0257, 0.4521], ["In", 0.7554, 0.2106, 0.4666], ["Ga", 0.4971, 0.5145, 0.4507], ["In", 0.7154, 0.7027, 0.4695], ["Sb", 0.1118, 0.3709, 0.4203], ["Sb", 0.3839, 0.1438, 0.4122], ["Sb", 0.1161, 0.8681, 0.4217], ["Sb", 0.3726, 0.6451, 0.4135], ["Sb", 0.6211, 0.3622, 0.4215], ["Sb", 0.8928, 0.119, 0.4131], ["Sb", 0.6148, 0.8618, 0.4213], ["Sb", 0.8784, 0.6314, 0.4184], ["Ga", 0.0015, 0.2559, 0.3702], ["In", 0.252, 0.9973, 0.3734], ["Ga", 0.9979, 0.752, 0.3716], ["In", 0.2499, 0.4973, 0.3731], ["Ga", 0.508, 0.2614, 0.3687], ["In", 0.7466, 0.9898, 0.3729], ["Ga", 0.4998, 0.753, 0.3691], ["In", 0.7481, 0.495, 0.3736], ["Sb", 0.1164, 0.125, 0.3253], ["Sb", 0.3836, 0.375, 0.3253], ["Sb", 0.1164, 0.625, 0.3253], ["Sb", 0.3836, 0.875, 0.3253], ["Sb", 0.6164, 0.125, 0.3253], ["Sb", 0.8836, 0.375, 0.3253], ["Sb", 0.6164, 0.625, 0.3253], ["Sb", 0.8836, 0.875, 0.3253], ["Ga", 0.0, 0.0, 0.2789], ["In", 0.25, 0.25, 0.2789], ["Ga", 0.0, 0.5, 0.2789], ["In", 0.25, 0.75, 0.2789], ["Ga", 0.5, 0.0, 0.2789], ["In", 0.75, 0.25, 0.2789], ["Ga", 0.5, 0.5, 0.2789], ["In", 0.75, 0.75, 0.2789], ["Sb", 0.1164, 0.375, 0.2324], ["Sb", 0.3836, 0.125, 0.2324], ["Sb", 0.1164, 0.875, 0.2324], ["Sb", 0.3836, 0.625, 0.2324], ["Sb", 0.6164, 0.375, 0.2324], ["Sb", 0.8836, 0.125, 0.2324], ["Sb", 0.6164, 0.875, 0.2324], ["Sb", 0.8836, 0.625, 0.2324], ["Ga", 0.0, 0.25, 0.1859], ["In", 0.25, 0.0, 0.1859], ["Ga", 0.0, 0.75, 0.1859], ["In", 0.25, 0.5, 0.1859], ["Ga", 0.5, 0.25, 0.1859], ["In", 0.75, 0.0, 0.1859], ["Ga", 0.5, 0.75, 0.1859], ["In", 0.75, 0.5, 0.1859], ["Sb", 0.1164, 0.125, 0.1394], ["Sb", 0.3836, 0.375, 0.1394], ["Sb", 0.1164, 0.625, 0.1394], ["Sb", 0.3836, 0.875, 0.1394], ["Sb", 0.6164, 0.125, 0.1394], ["Sb", 0.8836, 0.375, 0.1394], ["Sb", 0.6164, 0.625, 0.1394], ["Sb", 0.8836, 0.875, 0.1394], ["Ga", 0.0046, 0.999, 0.0929], ["In", 0.2465, 0.2502, 0.09], ["Ga", 0.9993, 0.4993, 0.0933], ["In", 0.2649, 0.7359, 0.0963], ["Ga", 0.4871, 0.016, 0.0951], ["In", 0.7613, 0.2394, 0.0908], ["Ga", 0.5061, 0.4953, 0.0932], ["In", 0.7533, 0.7455, 0.0928], ["Sb", 0.1145, 0.3867, 0.0431], ["Sb", 0.368, 0.1154, 0.0419], ["Sb", 0.1305, 0.8674, 0.0566], ["Sb", 0.4049, 0.6289, 0.047], ["Sb", 0.6211, 0.3666, 0.0471], ["Sb", 0.9011, 0.1246, 0.038], ["Sb", 0.6203, 0.8947, 0.0579], ["Sb", 0.8883, 0.6206, 0.0446], ["Ga", 0.9918, 0.2802, 0.9918], ["In", 0.2711, 0.9381, 0.9987], ["Ga", 0.0392, 0.7309, 0.0091], ["In", 0.2358, 0.5477, 0.0061], ["Ga", 0.4804, 0.2608, 0.0045], ["In", 0.7405, 0.0035, 0.0033], ["Ga", 0.5002, 0.7934, 0.0096], ["In", 0.7731, 0.4694, 0.0003], ["O", 0.9831, 0.7207, 0.7309], ["O", 0.522, 0.6106, 0.6886], ["Si", 0.2154, 0.4186, 0.7739], ["O", 0.5036, 0.008, 0.547], ["O", 0.3991, 0.382, 0.9922], ["O", 0.7322, 0.1545, 0.6869], ["O", 0.625, 0.7382, 0.9887], ["O", 0.1092, 0.8184, 0.6194], ["O", 0.0003, 0.2536, 0.8351], ["O", 0.8778, 0.9403, 0.8546], ["O", 0.2807, 0.3078, 0.5841], ["O", 0.2863, 0.7473, 0.5916], ["O", 0.4065, 0.4348, 0.676], ["Si", 0.5729, 0.2904, 0.7328], ["O", 0.5286, 0.8641, 0.7715], ["O", 0.9336, 0.5893, 0.7973], ["O", 0.7311, 0.8975, 0.7571], ["O", 0.1402, 0.6576, 0.984], ["Si", 0.3863, 0.0281, 0.5286], ["Si", 0.0731, 0.6807, 0.8986], ["O", 0.6741, 0.8568, 0.858], ["O", 0.3935, 0.5682, 0.8697], ["O", 0.5146, 0.3854, 0.7552], ["Si", 0.2424, 0.8087, 0.7926], ["Si", 0.2865, 0.1824, 0.5797], ["O", 0.7734, 0.5183, 0.627], ["O", 0.5351, 0.2015, 0.9605], ["O", 0.0828, 0.5926, 0.4973], ["O", 0.3062, 0.1158, 0.6983], ["O", 0.6168, 0.0944, 0.4864], ["O", 0.1819, 0.3289, 0.8051], ["O", 0.1044, 0.3937, 0.558], ["Si", 0.3056, 0.61, 0.9021], ["Si", 0.0383, 0.8338, 0.74], ["O", 0.3905, 0.4919, 0.4854], ["O", 0.9114, 0.8285, 0.5577], ["O", 0.9056, 0.1243, 0.8795], ["O", 0.2876, 0.7042, 0.7724], ["Si", 0.0508, 0.8855, 0.945], ["O", 0.0733, 0.577, 0.6849], ["O", 0.6049, 0.575, 0.4868], ["O", 0.2016, 0.4309, 0.663], ["Si", 0.2297, 0.3798, 0.5491], ["Si", 0.0088, 0.4881, 0.7941], ["O", 0.2558, 0.7589, 0.666], ["Si", 0.5698, 0.789, 0.871], ["O", 0.6438, 0.7229, 0.7398], ["O", 0.46, 0.8544, 0.8721], ["Si", 0.8043, 0.0631, 0.6673], ["O", 0.4472, 0.0347, 0.8286], ["O", 0.864, 0.3414, 0.9676], ["Si", 0.3449, 0.7268, 0.6336], ["O", 0.0834, 0.263, 0.9521], ["Si", 0.9636, 0.6278, 0.6996], ["Si", 0.8659, 0.3511, 0.5184], ["Si", 0.7529, 0.281, 0.6867], ["Si", 0.7967, 0.6401, 0.6399], ["O", 0.9249, 0.9648, 0.4981], ["O", 0.3785, 0.6047, 0.6346], ["Si", 0.8019, 0.8389, 0.8592], ["O", 0.9471, 0.9155, 0.7552], ["O", 0.9983, 0.2628, 0.6071], ["Si", 0.0958, 0.335, 0.8407], ["Si", 0.1788, 0.256, 0.9217], ["O", 0.1151, 0.4998, 0.7679], ["O", 0.043, 0.4519, 0.8378], ["O", 0.2045, 0.1332, 0.9132], ["Si", 0.2046, 0.0475, 0.878], ["O", 0.2303, 0.9644, 0.6525], ["O", 0.642, 0.1016, 0.8195], ["O", 0.6689, 0.3583, 0.5922], ["O", 0.4384, 0.9967, 0.6581], ["Si", 0.1654, 0.0361, 0.5368], ["O", 0.6664, 0.549, 0.5633], ["Si", 0.17, 0.8533, 0.6602], ["O", 0.0189, 0.4578, 0.6244], ["O", 0.3986, 0.8543, 0.9818], ["O", 0.7046, 0.0307, 0.5524], ["O", 0.1501, 0.3186, 0.8819], ["O", 0.1395, 0.0796, 0.4915], ["Si", 0.7869, 0.0597, 0.5862], ["O", 0.0963, 0.799, 0.9129], ["O", 0.7994, 0.2292, 0.8211], ["O", 0.0227, 0.6896, 0.8546], ["O", 0.0845, 0.0154, 0.8647], ["O", 0.3223, 0.1311, 0.6206], ["Si", 0.6687, 0.4815, 0.6041], ["O", 0.9253, 0.6356, 0.5448], ["O", 0.6374, 0.331, 0.6942], ["Si", 0.618, 0.133, 0.9358], ["O", 0.2588, 0.3688, 0.7328], ["O", 0.7893, 0.7106, 0.6008], ["O", 0.5899, 0.8845, 0.6959], ["O", 0.9077, 0.6682, 0.6599], ["O", 0.1492, 0.952, 0.9603], ["O", 0.8081, 0.0796, 0.769], ["Si", 0.5878, 0.4648, 0.924], ["O", 0.6566, 0.2308, 0.7617], ["O", 0.4614, 0.5962, 0.7599], ["Si", 0.7885, 0.3109, 0.9294], ["Si", 0.7271, 0.1598, 0.7915], ["O", 0.5969, 0.7356, 0.9131], ["Si", 0.8865, 0.2243, 0.6234], ["Si", 0.359, 0.5636, 0.523], ["O", 0.3951, 0.8561, 0.7129], ["O", 0.5881, 0.2034, 0.5502], ["O", 0.8981, 0.2392, 0.5], ["O", 0.9458, 0.3957, 0.7719], ["Si", 0.0781, 0.4597, 0.6662], ["Si", 0.3329, 0.8358, 0.8774], ["Si", 0.3353, 0.594, 0.7596], ["Si", 0.8537, 0.6593, 0.9116], ["Si", 0.0085, 0.3789, 0.5876], ["O", 0.6972, 0.4028, 0.9343], ["O", 0.9772, 0.8266, 0.9768], ["O", 0.1235, 0.8265, 0.776], ["O", 0.3052, 0.4986, 0.7899], ["O", 0.263, 0.7974, 0.8393], ["Si", 0.6346, 0.6271, 0.7099], ["O", 0.3286, 0.7352, 0.9081], ["O", 0.6505, 0.0227, 0.9557], ["O", 0.8264, 0.3238, 0.7216], ["Si", 0.3899, 0.1377, 0.7333], ["O", 0.5481, 0.6906, 0.8416], ["Si", 0.5156, 0.5708, 0.852], ["O", 0.3636, 0.1496, 0.5429], ["O", 0.9015, 0.3901, 0.5619], ["O", 0.279, 0.9473, 0.8897], ["O", 0.1154, 0.7613, 0.5384], ["O", 0.4544, 0.0323, 0.7435], ["O", 0.5735, 0.1112, 0.8916], ["Si", 0.9619, 0.0105, 0.88], ["O", 0.4561, 0.2165, 0.8383], ["Si", 0.8323, 0.9685, 0.7466], ["Si", 0.5738, 0.5333, 0.5313], ["Si", 0.6246, 0.8461, 0.7405], ["O", 0.7454, 0.7369, 0.5255], ["O", 0.4686, 0.59, 0.5465], ["O", 0.7495, 0.0129, 0.6285], ["O", 0.735, 0.329, 0.5194], ["O", 0.0178, 0.3799, 0.6965], ["O", 0.2429, 0.322, 0.5083], ["O", 0.5524, 0.405, 0.5303], ["O", 0.3152, 0.9083, 0.7799], ["O", 0.5996, 0.5248, 0.8834], ["O", 0.2917, 0.5634, 0.7164], ["O", 0.4818, 0.3955, 0.9223], ["O", 0.3081, 0.6755, 0.5131], ["O", 0.8316, 0.7824, 0.901], ["O", 0.1723, 0.1352, 0.5664], ["O", 0.0763, 0.9561, 0.5496], ["O", 0.4498, 0.7978, 0.6415], ["Si", 0.5459, 0.5028, 0.7682], ["Si", 0.4211, 0.914, 0.7544], ["Si", 0.4723, 0.8832, 0.6759], ["O", 0.9096, 0.1244, 0.6521], ["Si", 0.0517, 0.6442, 0.54], ["O", 0.8422, 0.5962, 0.87], ["O", 0.5467, 0.4983, 0.8153], ["Si", 0.6008, 0.0838, 0.5343], ["O", 0.7121, 0.6573, 0.6745], ["Si", 0.4679, 0.5353, 0.6563], ["Si", 0.3722, 0.4025, 0.9468], ["O", 0.974, 0.6349, 0.9256], ["O", 0.096, 0.8667, 0.6988], ["O", 0.8327, 0.9773, 0.6993], ["O", 0.3231, 0.5256, 0.9402], ["O", 0.9675, 0.9667, 0.9239], ["O", 0.337, 0.1687, 0.775], ["O", 0.2825, 0.4945, 0.5508], ["O", 0.4773, 0.2184, 0.7178], ["Si", 0.5383, 0.1154, 0.8464], ["Si", 0.9512, 0.9408, 0.5433], ["O", 0.1077, 0.624, 0.5831], ["O", 0.2559, 0.1115, 0.8412], ["O", 0.6491, 0.5298, 0.7412], ["O", 0.8027, 0.1862, 0.59], ["O", 0.8866, 0.4474, 0.4888], ["O", 0.7299, 0.2, 0.9331], ["O", 0.9014, 0.0211, 0.5743], ["O", 0.3988, 0.0023, 0.4832], ["O", 0.5804, 0.5572, 0.9571], ["Si", 0.8874, 0.2312, 0.8551], ["Si", 0.9201, 0.4071, 0.7257], ["Si", 0.6404, 0.6711, 0.9502], ["Si", 0.9094, 0.6577, 0.8356], ["Si", 0.6343, 0.321, 0.5491], ["Si", 0.3225, 0.0517, 0.6573], ["O", 0.2765, 0.9696, 0.5409], ["O", 0.8198, 0.3117, 0.6479], ["O", 0.7648, 0.6288, 0.9443], ["O", 0.5602, 0.4973, 0.6277], ["O", 0.2862, 0.3157, 0.935], ["Si", 0.1598, 0.7441, 0.5848], ["O", 0.8921, 0.5314, 0.7174], ["Si", 0.8371, 0.7259, 0.5569], ["O", 0.8515, 0.3179, 0.8884], ["Si", 0.366, 0.135, 0.8196], ["Si", 0.291, 0.4467, 0.6961], ["O", 0.8384, 0.7592, 0.8242], ["O", 0.1783, 0.6058, 0.8948]]}, "definitions": "The barrier for holes is the channel's valence edge less the insulator's, and that for electrons is the insulator's conduction edge less the channel's. By our own rule, the glass's valence edge passes over one filled level for every 20 anions, which in oxides usually puts it 0.2 to 0.7 eV under the highest, and with nitrogen can put it further. Its conduction edge passes over up to as many empty levels that are spread over fewer than ten atoms.", "notes_on_the_results": {"caveats": ["The channel has next to no gap in this calculation, and any that the real one has would lower the barrier for electrons."]}, "run_times": ["r²SCAN and HSE06 on the channel's crystal in our DFT code (8 atoms): 296 s on 16 vCPUs (Intel Xeon).", "melt, quench and vibrations of the glass with PET-MAD, 6 runs (117 atoms): 2,438 to 2,602 s each on 4 vCPUs (AMD EPYC).", "r²SCAN relaxation of the glass in our DFT code, 6 runs (117 atoms): 114 to 294 s each on 16 vCPUs (AMD EPYC, Intel Xeon).", "levels of the glass in our DFT code, once with HSE06 and twice with dielectric-dependent PBE0, 6 runs (117 atoms): 205 to 374 s each on 16 vCPUs (AMD EPYC, Intel Xeon).", "melt and quench of the insulator on the channel with PET-MAD, 10 runs (289 atoms): 1,551 to 2,124 s each on 16 vCPUs (AMD EPYC).", "r²SCAN relaxation of the stack in our DFT code, 10 runs (289 atoms): 316 to 804 s each on 16 vCPUs (AMD EPYC, Intel Xeon)."]}